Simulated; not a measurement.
{"formula": "Fe2CrSe4", "space_group": "P-1", "property": "altermagnetism and spin splitting", "method": {"name": "r²SCAN", "program": "dft", "known_error": "Its classing of a given order agreed with a second analysis for all 137 antiferromagnets in our tests, so it is as sure as the calculated order and structure."}, "notes": ["These values belong to the calculated collinear order, which may well not be the real one, and another order would have others.", "The remaining notes are on the crystal's structure and ground state.", "r²SCAN's large moments can open a gap in a chalcogenide or pnictide of Fe, Co or Ni that is really a metal, as FeSe is, though a real gap may also be over twice as wide.", "r²SCAN can choose the wrong magnetic order, or give one to a crystal that really has none."], "values": {"is_altermagnet": false, "largest_spin_moment_within_a_sphere_μB": 3.42}, "structure": {"cell": {"a": 3.724, "b": 6.323, "c": 6.627, "alpha": 65.07, "beta": 77.1, "gamma": 86.34}, "sites": [["Fe", "2i", 0.3548, 0.3287, 0.4554], ["Cr", "1a", 0, 0, 0], ["Se", "2i", 0.0893, 0.4414, 0.7766], ["Se", "2i", 0.396, 0.0356, 0.2576]], "relaxed_in": "r²SCAN", "starting_structure": "a calculated one from the Alexandria database"}, "ground_state": {"method": "r²SCAN", "program": "dft", "energy_above_hull_meV_per_atom": 90, "magnetic_order": "antiferromagnetic"}, "notes_on_the_results": {"notes": ["In the calculated order, spins are parallel out to 3.31 Å, and opposed in all of the Fe–Fe pairs at 3.42 Å and in all of the Cr–Cr pairs at 3.72 Å. The real crystal's pattern can be another.", "It isn't an altermagnet, since a translation takes one spin's atoms to the other's, which makes the two spins' bands the same at every k-point. None of the orders that were searched is one.", "The remaining notes are on the crystal's structure and ground state.", "The crystal's relaxation began in space group C2/m with 7 atoms in the primitive cell, and didn't keep that symmetry.", "Another structure of this formula, one from the Materials Project in space group Cm, lies 19 meV per atom below the crystal."]}}